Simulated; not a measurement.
{"material": "amorphous SiO₂/largely crystalline HfO₂ with an oxide layer of 75% Ce and 25% Tc", "family": "dipole layers between amorphous silica and largely crystalline hafnia", "design": {"dopant": "Ce", "codopant": "Tc", "share": 25}, "added_cations_1e14_per_cm2": {"Ce": 5.44, "Tc": 1.81}, "method": "Learned potentials made this structure. NEP89 quenched the two films, and PET-MAD relaxed them, and then, with every mass set to 25 u, melted the middle of the stack at 5000 K, held it at 3200 K for 4.5 ps, cooled it to 1400 K in 9 ps and then to 100 K, and relaxed it. r²SCAN at 500 eV (PAW, Γ point, dipole correction) then relaxed it for up to 12 steps, towards 0.12 eV/Å. Atoms tagged 0 stayed where the potentials put them, and those tagged 2 moved as one body. The undoped stacks' and crystalline oxides' values were calculated beforehand in the DFT code, with the same PAW files. A threshold shift is the vacuum step of a blank, which is the same stack with a layer of HfO₂, less this stack's. In trials with Tc alone, no chain of bonds joined the silica to the hafnia in 8 of 11 cells. The shift of such a cell is that of two separate faces with the oxide between them, and not of a bonded gate stack.", "check_against_measurements": "This method missed its check: for six elements, differences between mean shifts were 0.32 V off, where 0.25 was allowed and predicting no change gives 0.44. That supports a large change's direction, and not its size. The other quantities are unchecked. No measured shift was compared for Ce. No measured shift was compared for Tc.", "limits": "There is no silicon channel, gate metal or fixed charge, and the layer was put at the interface by hand. The potentials have no explicit long-range electrostatics. PET-MAD's energies favour large dipoles more than r²SCAN's do, so it probably exaggerates differences between layers. The slab's free faces can set its gap. The melt's height is fixed by an assumed volume for each oxide, which the added thickness mostly repeats.", "note": "This is one small glass. Its step scatters from glass to glass by 0.6 to 1.2 V, depending on the layer, so only the mean of many is a prediction. A state's shares are as the DFT code divides it among the atoms, and another division would give other shares.", "zero_of_the_shifts": "The blank only adds HfO₂ to HfO₂, which should shift nothing, yet its vacuum step lies 0.26 ± 0.05 V from that of the stack with no layer, for an unknown cause. So the zero of these shifts is unsure by about that much, and those from the blank were mostly more negative than the measured ones.", "threshold_shift_of_all_cells_V": {"mean": -0.52, "standard_error": 0.061, "cells": 114, "mean_from_the_stack_with_no_layer": -0.253}, "r2SCAN": {"vacuum_step_hafnia_less_silica_eV": -1.733, "slab_gap_eV": 1.381, "highest_filled_state_shares": {"Si": 0.01, "O": 0.93, "Hf": 0.02, "Ce": 0.04, "Tc": 0.0}, "lowest_empty_state_shares": {"Si": 0.0, "O": 0.05, "Hf": 0.0, "Ce": 0.94, "Tc": 0.01}, "threshold_shift_V": 0.117, "largest_force_left_eV_per_angstrom": 0.103, "dopants": {"Ce": {"effective_coordination_number": 4.91, "oxygen_bond_angstrom": 2.236, "share_of_its_oxygens_on_Si": 0.38, "share_of_its_oxygens_on_Hf": 0.5}, "Tc": {"effective_coordination_number": 3.98, "oxygen_bond_angstrom": 1.71, "share_of_its_oxygens_on_Si": 0.0, "share_of_its_oxygens_on_Hf": 0.25}}, "Si_O_Si_bridges": 42, "oxygens_on_one_Si": 13, "O_O_bonds": 0}, "structure_from_the_learned_potentials": {"cell_angstrom": [10.5, 10.5, 30.0], "elements": "Si O Si O O O O O O Si O O O O Si Si O Si O Si O O O O Si O Si Si O O Si O O Si Si Si O O O Si O Si O O O Si Si Si Si O O O O O O O O O O O Si Si O O Si O O Si O O O O Hf O O O O O O O O O O O Hf Hf Hf O Hf O O O O O Hf Hf O O Hf O Hf O O O Hf O O O O Hf Hf O O Hf O O O O Hf Hf O O Hf Hf O O Hf O O Hf O O O Hf Hf O O O Hf O Hf O Hf O Ce Ce Ce O O O O O O O Tc O O O O Ce O Ce O Ce O O O O Tc O O", "tags": "111010101100101011100001100001100000100110101101111001101110001000011100111121222112111212221112212122221211222122212111211211122111122112212222111111111111111111111111111", "positions_angstrom": [[4.606, 6.896, 12.632], [9.937, 1.224, 9.972], [2.074, 7.174, 10.779], [9.895, 1.526, 6.117], [5.433, 0.971, 11.737], [2.95, 8.216, 5.395], [1.934, 6.74, 14.867], [3.954, 6.67, 8.82], [8.303, 1.834, 11.96], [10.483, 10.018, 13.141], [7.539, 0.433, 5.348], [5.524, 9.154, 5.32], [0.761, 7.421, 11.757], [8.316, 4.594, 7.76], [7.321, 2.04, 16.34], [4.426, 3.384, 8.643], [3.226, 2.106, 12.527], [7.269, 4.269, 8.935], [9.607, 9.421, 11.886], [0.412, 2.685, 6.66], [1.203, 8.597, 7.306], [1.874, 0.763, 8.284], [1.94, 2.366, 6.244], [7.343, 5.503, 9.964], [7.477, 6.666, 11.022], [10.326, 4.081, 6.095], [7.068, 9.426, 5.79], [8.041, 10.284, 8.39], [0.317, 2.795, 8.289], [5.255, 8.783, 10.094], [1.709, 1.752, 12.14], [9.375, 7.399, 7.34], [2.1, 6.208, 6.889], [9.219, 7.242, 5.723], [4.06, 9.236, 6.05], [2.875, 1.327, 7.094], [1.337, 0.199, 12.584], [3.12, 4.274, 8.314], [8.546, 5.795, 5.398], [8.414, 1.632, 10.386], [7.934, 3.029, 17.513], [1.636, 7.568, 6.116], [6.145, 6.732, 11.929], [5.764, 4.244, 8.29], [7.744, 2.961, 9.75], [4.671, 2.421, 11.812], [8.265, 1.59, 6.226], [4.086, 8.282, 9.115], [9.678, 7.998, 11.082], [4.542, 3.011, 10.257], [7.646, 0.198, 9.937], [0.289, 7.352, 5.19], [3.415, 0.221, 6.051], [9.391, 4.643, 13.699], [2.67, 8.486, 9.98], [9.588, 9.929, 8.054], [8.948, 6.62, 11.847], [10.34, 2.831, 15.455], [7.956, 8.132, 10.461], [7.849, 1.303, 7.804], [10.303, 8.498, 8.104], [2.657, 5.803, 8.364], [1.664, 6.049, 9.64], [7.112, 9.356, 7.422], [8.732, 4.411, 6.217], [4.313, 8.902, 7.601], [8.168, 8.371, 5.189], [0.85, 1.629, 9.271], [9.567, 0.531, 14.065], [10.383, 8.069, 9.626], [4.19, 2.051, 7.74], [7.878, 3.098, 5.724], [7.718, 9.682, 18.377], [4.291, 8.527, 21.083], [7.208, 9.223, 13.927], [0.775, 8.224, 20.35], [0.815, 4.217, 24.81], [6.05, 8.623, 19.254], [4.317, 4.218, 24.81], [0.816, 9.466, 24.811], [9.568, 1.808, 22.801], [4.726, 6.009, 13.981], [0.584, 2.664, 12.804], [7.817, 9.465, 24.81], [9.197, 2.612, 13.546], [1.087, 4.631, 19.51], [5.955, 7.144, 20.63], [4.318, 9.466, 24.81], [2.633, 7.338, 20.602], [6.068, 9.783, 22.991], [6.065, 1.81, 22.801], [9.568, 9.783, 22.99], [2.697, 0.56, 19.134], [8.07, 2.95, 20.45], [9.527, 1.505, 20.662], [2.566, 8.316, 24.381], [4.314, 7.026, 24.748], [4.362, 0.859, 21.088], [9.568, 3.066, 24.383], [4.037, 7.266, 16.63], [4.317, 5.651, 23.28], [7.819, 4.217, 24.811], [7.819, 7.024, 24.751], [4.318, 1.776, 24.758], [2.386, 1.762, 20.64], [2.567, 4.535, 22.992], [6.536, 5.408, 15.851], [0.011, 8.802, 14.228], [9.568, 4.53, 22.988], [6.067, 3.066, 24.384], [9.568, 8.315, 24.382], [2.914, 3.502, 19.836], [0.817, 7.024, 24.755], [4.318, 0.404, 23.285], [2.561, 7.062, 22.797], [7.742, 6.08, 21.089], [0.818, 1.775, 24.756], [8.615, 7.273, 15.009], [4.286, 4.73, 18.87], [8.724, 9.43, 15.339], [2.569, 1.813, 22.803], [7.79, 0.514, 21.224], [9.61, 7.016, 20.614], [2.567, 3.068, 24.385], [0.808, 0.528, 21.185], [0.927, 5.808, 21.172], [4.401, 9.844, 19.559], [6.068, 4.534, 22.993], [6.068, 7.059, 22.799], [6.28, 1.8, 20.616], [6.145, 0.561, 19.039], [7.147, 8.653, 16.708], [5.704, 2.193, 16.296], [7.818, 0.401, 23.283], [0.817, 5.653, 23.281], [8.633, 8.33, 19.593], [9.736, 9.199, 17.136], [7.817, 1.774, 24.753], [0.819, 0.403, 23.284], [4.343, 5.942, 21.075], [7.819, 5.65, 23.281], [9.57, 7.059, 22.799], [6.067, 8.316, 24.381], [2.568, 9.787, 22.994], [5.139, 3.869, 15.065], [6.288, 7.31, 15.251], [10.17, 6.442, 13.903], [5.97, 5.938, 18.961], [4.719, 8.45, 13.083], [1.773, 1.966, 10.526], [7.912, 0.541, 16.566], [1.279, 1.147, 16.999], [1.244, 3.957, 17.51], [2.174, 9.271, 16.172], [1.299, 2.691, 16.306], [4.158, 4.383, 16.992], [2.605, 2.858, 15.237], [0.519, 2.869, 20.255], [1.179, 7.152, 17.447], [6.244, 9.58, 11.886], [7.706, 2.623, 14.874], [0.776, 9.592, 18.514], [2.946, 8.567, 18.926], [7.666, 4.49, 18.951], [5.674, 3.4, 19.584], [9.737, 5.509, 19.201], [5.366, 3.402, 12.897], [2.615, 5.931, 19.134], [2.378, 7.589, 16.307], [9.425, 0.4, 19.039], [3.296, 6.585, 11.73]]}, "structure_after_r2SCAN": {"cell_angstrom": [10.5, 10.5, 30.0], "elements": "Si O Si O O O O O O Si O O O O Si Si O Si O Si O O O O Si O Si Si O O Si O O Si Si Si O O O Si O Si O O O Si Si Si Si O O O O O O O O O O O Si Si O O Si O O Si O O O O Hf O O O O O O O O O O O Hf Hf Hf O Hf O O O O O Hf Hf O O Hf O Hf O O O Hf O O O O Hf Hf O O Hf O O O O Hf Hf O O Hf Hf O O Hf O O Hf O O O Hf Hf O O O Hf O Hf O Hf O Ce Ce Ce O O O O O O O Tc O O O O Ce O Ce O Ce O O O O Tc O O", "tags": "111010101100101011100001100001100000100110101101111001101110001000011100111121222112111212221112212122221211222122212111211211122111122112212222111111111111111111111111111", "positions_angstrom": [[4.663, 6.89, 12.615], [9.965, 1.227, 9.983], [2.123, 7.173, 10.771], [9.895, 1.526, 6.117], [5.467, 0.967, 11.684], [2.95, 8.216, 5.395], [2.131, 6.864, 14.608], [3.954, 6.67, 8.82], [8.326, 1.834, 11.939], [10.588, 10.029, 13.061], [7.539, 0.433, 5.348], [5.524, 9.154, 5.32], [0.811, 7.429, 11.742], [8.316, 4.594, 7.76], [7.424, 2.012, 16.244], [4.426, 3.384, 8.643], [3.299, 2.147, 12.501], [7.27, 4.268, 8.929], [9.683, 9.439, 11.832], [0.412, 2.685, 6.66], [1.203, 8.597, 7.306], [1.874, 0.763, 8.284], [1.94, 2.366, 6.244], [7.36, 5.497, 9.967], [7.528, 6.68, 10.989], [10.326, 4.081, 6.095], [7.068, 9.426, 5.79], [8.041, 10.284, 8.39], [0.317, 2.795, 8.289], [5.287, 8.746, 10.078], [1.794, 1.778, 12.09], [9.375, 7.399, 7.34], [2.1, 6.208, 6.889], [9.219, 7.242, 5.723], [4.06, 9.236, 6.05], [2.875, 1.327, 7.094], [1.436, 0.217, 12.506], [3.12, 4.274, 8.314], [8.546, 5.795, 5.398], [8.433, 1.634, 10.366], [8.104, 2.999, 17.378], [1.636, 7.568, 6.116], [6.208, 6.777, 11.91], [5.764, 4.244, 8.29], [7.743, 2.957, 9.741], [4.737, 2.424, 11.765], [8.265, 1.59, 6.226], [4.104, 8.278, 9.103], [9.721, 8.007, 11.055], [4.562, 3.014, 10.237], [7.661, 0.198, 9.936], [0.289, 7.352, 5.19], [3.415, 0.221, 6.051], [9.421, 4.65, 13.59], [2.698, 8.495, 9.978], [9.588, 9.929, 8.054], [8.992, 6.636, 11.824], [10.438, 2.875, 15.345], [8.008, 8.139, 10.422], [7.849, 1.303, 7.804], [10.303, 8.498, 8.104], [2.657, 5.803, 8.364], [1.681, 6.042, 9.652], [7.112, 9.356, 7.422], [8.732, 4.411, 6.217], [4.313, 8.902, 7.601], [8.168, 8.371, 5.189], [0.867, 1.641, 9.264], [9.673, 0.54, 13.99], [10.432, 8.048, 9.611], [4.19, 2.051, 7.74], [7.878, 3.098, 5.724], [7.885, 9.704, 18.257], [4.476, 8.559, 20.907], [7.326, 9.152, 13.869], [0.946, 8.24, 20.181], [1.01, 4.244, 24.621], [6.228, 8.674, 19.105], [4.512, 4.244, 24.622], [1.011, 9.493, 24.622], [9.763, 1.835, 22.612], [4.828, 5.962, 13.926], [0.667, 2.682, 12.763], [8.012, 9.492, 24.621], [9.28, 2.624, 13.469], [1.275, 4.668, 19.335], [6.152, 7.178, 20.455], [4.513, 9.492, 24.622], [2.817, 7.376, 20.423], [6.262, 9.81, 22.802], [6.26, 1.837, 22.612], [9.763, 9.809, 22.801], [2.889, 0.614, 18.948], [8.266, 2.989, 20.247], [9.714, 1.553, 20.483], [2.761, 8.342, 24.192], [4.508, 7.052, 24.559], [4.552, 0.897, 20.907], [9.763, 3.093, 24.194], [4.215, 7.356, 16.417], [4.512, 5.678, 23.092], [8.014, 4.243, 24.622], [8.014, 7.051, 24.562], [4.513, 1.803, 24.569], [2.572, 1.799, 20.456], [2.762, 4.562, 22.803], [6.708, 5.387, 15.764], [0.132, 8.809, 14.14], [9.763, 4.557, 22.799], [6.262, 3.092, 24.195], [9.763, 8.342, 24.193], [3.094, 3.554, 19.682], [1.012, 7.051, 24.566], [4.514, 0.43, 23.096], [2.756, 7.088, 22.608], [7.925, 6.076, 20.907], [1.013, 1.802, 24.568], [8.783, 7.256, 14.959], [4.468, 4.786, 18.742], [8.854, 9.414, 15.245], [2.764, 1.84, 22.614], [7.98, 0.548, 21.037], [9.786, 7.015, 20.44], [2.762, 3.094, 24.196], [1.0, 0.555, 20.989], [1.111, 5.825, 20.994], [4.584, 9.89, 19.392], [6.263, 4.56, 22.804], [6.263, 7.086, 22.61], [6.478, 1.852, 20.435], [6.336, 0.614, 18.875], [7.339, 8.636, 16.627], [5.813, 2.132, 16.237], [8.013, 0.428, 23.094], [1.012, 5.679, 23.092], [8.787, 8.33, 19.462], [9.935, 9.213, 17.012], [8.012, 1.801, 24.564], [1.014, 0.43, 23.095], [4.538, 5.972, 20.888], [8.014, 5.677, 23.092], [9.765, 7.085, 22.61], [6.262, 8.343, 24.192], [2.763, 9.814, 22.805], [5.298, 3.846, 14.974], [6.424, 7.292, 15.165], [10.287, 6.428, 13.831], [6.154, 5.999, 18.782], [4.774, 8.433, 13.094], [1.82, 2.012, 10.486], [8.052, 0.526, 16.444], [1.326, 1.232, 16.993], [1.38, 4.077, 17.312], [2.386, 9.397, 15.946], [1.392, 2.726, 16.206], [4.298, 4.411, 16.878], [2.713, 2.822, 15.158], [0.713, 2.879, 20.018], [1.389, 7.232, 17.201], [6.284, 9.57, 11.862], [7.769, 2.626, 14.781], [0.958, 9.64, 18.387], [3.115, 8.616, 18.77], [7.838, 4.542, 18.732], [5.878, 3.467, 19.428], [9.916, 5.53, 19.023], [5.489, 3.399, 12.805], [2.788, 5.982, 18.953], [2.565, 7.71, 16.054], [9.605, 0.409, 18.89], [3.354, 6.58, 11.708]]}, "run_times": ["melt and quench of 2 cells with the learned potential PET-MAD, 64 runs (171 atoms): 2,659 to 7,281 s each on 4 vCPUs (AMD EPYC, Intel Xeon).", "r²SCAN relaxation, 127 runs (171 atoms): 703 to 15,956 s each on 16 vCPUs (AMD EPYC, Intel Xeon).", "HSE06 single point, 4 runs (171 atoms): 905 to 3,491 s each on 16 vCPUs (AMD EPYC, Intel Xeon).", "r²SCAN relaxation, with no result as it passed its time limit: 21,604 s on 16 vCPUs (AMD EPYC)."]}